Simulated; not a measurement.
{"formula": "FeNi3", "space_group": "Pm-3m", "property": "lattice thermal conductivity", "of": {"temperature_K": 600}, "method": {"name": "the phonons' Boltzmann equation with three-phonon, four-phonon and isotope scattering but none by electrons or spins, and wave-like tunnelling between branches, on forces from r²SCAN", "program": "The DFT code, phono3py 4.13 and FourPhonon 1.3, with our own scripts for the force constants", "known_error": "In our test on six metals, against the lattice's part in published calculations that have the electrons' scattering, three came within 15% and three were about 2 to 4 times too high, and four carbides and nitrides that we checked for their high values were 4 to 9 times too high."}, "notes": ["The conductivity is a mean over directions, for the perfect lattice as it is at 0 K, whether or not that survives to this temperature.", "The force constants were fitted to the forces in 72 randomly displaced supercells, without the long-range forces of Born charges, which need a gap.", "The forces are those of its ferromagnetic order at 0 K. Heat that the spins carry is left out, and so is their scattering of phonons.", "In r²SCAN the crystal has no gap, or one of under 0.1 eV. Heat that electrons carry, which is most of a good metal's, is left out, and so is their scattering of phonons. In our test, InAs, InSb and black phosphorus, whose calculated gaps are under 0.1 eV, came within 13% of their measured conductivities. Cu, TiC and θ-TaN came within 15% of the lattice's part in published calculations that have that scattering, but W was 4 times as high. Al was about 2 to 3.5 times as high as published even without it.", "The strongest bonds set the cubic forces' share, which says little of a loosely held atom.", "The carriers' medians are weighted by the heat that each mode carries, and that of the free path needn't be the product of the other two. These medians follow whichever modes still carry the heat, so more scattering can raise them.", "Branches are counted from the lowest at each wavevector.", "The phonons' mesh has 3,375 wavevectors, and a listed mode's share of the heat is that of all its equivalent wavevectors together. The modes nearest Γ also stand for the longer waves that the mesh misses, so their shares, and those of the lowest frequencies, depend on the mesh. The four-phonon rates are sampled at random, so the lifetime and share of a mode that is scattered mostly that way can be far off.", "Tunnelling between branches is in the conductivity, and is left out of the shares of the heat and of the medians. Tunnelling isn't calculated again for any figure in grains, with one isotope or without four-phonon scattering.", "The grains' walls are taken to scatter every phonon.", "The heat capacity and the diffusivity too are the vibrations' alone.", "The supercells' electrons are smeared by 0.2 eV, which weakens any anomaly that comes from the Fermi surface.", "Wavevectors q are in the reciprocal axes of the conventional cell.", "The remaining notes are on the crystal's structure and ground state.", "r²SCAN can give a metal moments that are too large, or that the real one lacks, and can choose the wrong order."], "structure": {"cell": {"a": 3.514}, "sites": [["Fe", "1a", 0, 0, 0], ["Ni", "3c", 0, 0.5, 0.5]], "relaxed_in": "r²SCAN", "starting_structure": "a measured one from the Crystallography Open Database"}, "values": {"conductivity_W_per_m_K": 14, "isotopically_pure_conductivity_W_per_m_K": 15, "conductivity_in_100_nm_grains_W_per_m_K": 12, "lattice_thermal_diffusivity_mm2_per_s": 3.7, "isochoric_heat_capacity_MJ_per_m3_K": 3.73, "heat_carriers": {"median_free_path_nm": 8.4, "median_speed_km_per_s": 2.6, "median_lifetime_ps": 3.2, "percent_of_heat_capacity_that_carries_half_the_heat": 11}, "frequency_below_which_heat_is_carried_cm-1": {"50%": 162, "90%": 224}, "percent_of_heat_by_frequency_cm-1": {"0 to 25": 1, "25 to 50": 9, "50 to 75": 5, "75 to 100": 5, "100 to 125": 8, "125 to 150": 13, "150 to 175": 18, "175 to 200": 19, "200 to 225": 11, "225 to 250": 6, "over 250": 4}, "percent_of_heat_by_branch": {"1": 17, "2": 17, "3": 28, "4": 7, "5": 5, "6": 6, "7 to 12": 19}, "modes_that_carry_the_most_heat": [{"branch": 3, "at": "q = (1/15, 0, 0)", "equivalent_wavevectors": 6, "frequency_cm-1": 36, "speed_km_per_s": 5.7, "lifetime_ps": 63, "percent_of_heat": 4.7}, {"branch": 3, "at": "q = (1/15, 1/15, 0)", "equivalent_wavevectors": 12, "frequency_cm-1": 57, "speed_km_per_s": 6.3, "lifetime_ps": 9.4, "percent_of_heat": 1.4}, {"branch": 3, "at": "q = (1/5, 2/15, 1/15)", "equivalent_wavevectors": 48, "frequency_cm-1": 144, "speed_km_per_s": 5.4, "lifetime_ps": 3.2, "percent_of_heat": 1.1}, {"branch": 3, "at": "q = (4/15, 2/15, 1/15)", "equivalent_wavevectors": 48, "frequency_cm-1": 168, "speed_km_per_s": 4.8, "lifetime_ps": 4.0, "percent_of_heat": 1.1}, {"branch": 3, "at": "q = (2/15, 1/15, 0)", "equivalent_wavevectors": 24, "frequency_cm-1": 87, "speed_km_per_s": 5.9, "lifetime_ps": 4.2, "percent_of_heat": 0.9}, {"branch": 1, "at": "q = (2/15, 1/15, 0)", "equivalent_wavevectors": 24, "frequency_cm-1": 44, "speed_km_per_s": 3.9, "lifetime_ps": 10, "percent_of_heat": 0.9}, {"branch": 3, "at": "q = (1/5, 2/15, 2/15)", "equivalent_wavevectors": 24, "frequency_cm-1": 160, "speed_km_per_s": 5.2, "lifetime_ps": 5.7, "percent_of_heat": 0.9}, {"branch": 1, "at": "q = (1/15, 1/15, 0)", "equivalent_wavevectors": 12, "frequency_cm-1": 24, "speed_km_per_s": 2.6, "lifetime_ps": 28, "percent_of_heat": 0.8}], "heat_capacity_weighted_anharmonic_linewidth_percent_of_frequency": 1.2, "cubic_forces_at_classical_thermal_displacements_percent_of_harmonic": 21, "four_phonon_percent_of_heat_carrying_phonons_scattering": 25, "tunnelling_percent_of_conductivity": 2}, "ground_state": {"method": "r²SCAN", "program": "dft", "energy_above_hull_meV_per_atom": 0, "magnetic_order": "ferromagnetic"}, "notes_on_the_results": {"notes": ["The conductivity would be 57% higher without four-phonon scattering, and 10% lower in the relaxation-time approximation. The rise without four-phonon scattering is more than those collisions' share suggests, partly since it rests on modes with little other scattering, which are sampled coarsely.", "Our own correction for the longest sound waves, which phono3py's mesh samples poorly, gives 4% of the conductivity.", "A separate calculation of its harmonic spectrum, by frozen waves, found no imaginary mode at its own wavevectors."]}, "run_times": {"this_property": ["Drawing of randomly displaced supercells: 1 s on 4 vCPUs (Intel Xeon).", "r²SCAN single point, 76 runs (spin-polarised): from 30 s (16 atoms, 4×4×4 k-mesh) to 27 min (32 atoms, 144 k-points) on 16 vCPUs, summing to 3.3 h.", "phono3py and FourPhonon, phonon Boltzmann transport with three-phonon scattering and randomly sampled four-phonon processes, after a fit of force constants to given forces (4 atoms, 3,375 three-phonon q-points): 1.9 min on 16 vCPUs (AMD EPYC).", "Together these used 53 vCPU-hours."]}}